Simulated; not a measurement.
{"formula": "Sc2IrGe2", "space_group": "C2/m", "property": "relaxed structure and formation energy", "method": {"name": "r²SCAN", "program": "dft", "known_error": "On alloys and other crystals with few anions or none in our tests, it missed measured formation enthalpies by 0.05 eV per atom and volumes by 1.5% on average. Its competing phases and elements may have used any of our builds. Put on one zero, their energies agreed within 0.13 meV per atom in nine of ten, but about one magnetic run in fifty ended in another state."}, "notes": ["A learned potential took the relaxation's first steps, and DFT finished it. No distortion of lower symmetry was looked for, except any that an order of spins or orbitals brings, so the crystal may be unstable against one.", "The values with spin–orbit coupling rest on a further run, with no atom moved. All the others leave it out.", "The hull is built from a list of measured and predicted phases of these elements, in the same method. Most of those were relaxed by a learned potential and then loosely by DFT, which in a few left the potential's cell as it was.", "In our tests the cohesive energies of 22 transition metals missed by 0.4 eV per atom on average, and a compound carries its elements' errors in proportion.", "The states at the Fermi level are averaged over about 0.1 eV.", "A label such as Sc1 counts that element's sites, in the structure's order.", "The formation energy is relative to hcp Sc (ferromagnetic in r²SCAN, unlike the real metal; the moments lower that metal by about 40 meV per Sc atom), fcc Ir and diamond Ge."], "values": {"formation_energy_eV_per_atom": -0.954, "energy_above_hull_meV_per_atom": 25, "cohesive_energy_eV_per_atom": 5.54, "band_gap_eV": 0.0, "states_at_fermi_level_per_eV_per_atom": 0.41, "unenhanced_sommerfeld_coefficient_mJ_per_K2_per_mol_of_atoms": 0.96, "density_g_per_cm3": 7.83, "volume_Å3_per_atom": 18.12, "magnetic_order": "none", "formation_energy_with_spin_orbit_eV_per_atom": -0.949, "band_gap_with_spin_orbit_eV": 0.0, "states_at_fermi_level_with_spin_orbit_per_eV_per_atom": 0.41, "dimensions_of_bonding": 3, "is_polar": false, "nearest_neighbours_Å": {"Ir–Ge": 2.45, "Sc–Ir": 2.82}, "neighbours": {"Sc1": "4 Ir (1 at 2.82, 2 at 3.00 and 1 at 3.23 Å), 7 Ge at 2.86 to 3.17 Å and 4 Sc (1 at 3.26, 1 at 3.42 and 2 at 3.60 Å)", "Sc2": "2 Ir at 2.84 Å, 6 Ge (1 at 2.87, 1 at 2.91 and 4 at 2.96 Å) and 4 Sc (1 at 3.26, 1 at 3.40 and 2 at 3.60 Å)", "Ir": "4 Ge (2 at 2.45, 1 at 2.50 and 1 at 2.62 Å) and 6 Sc at 2.82 to 3.23 Å", "Ge1": "3 Ir (2 at 2.45 and 1 at 2.62 Å), 1 Ge at 2.57 Å and 6 Sc at 2.89 to 3.17 Å", "Ge2": "1 Ir at 2.50 Å, 1 Ge at 2.52 Å (Ir–Ge–Ge 102°) and 7 Sc (2 at 2.86, 1 at 2.87 and 4 at 2.96 Å)"}, "shortest_distances_of_other_pairs_Å": {"Ir–Ir": 3.73}, "lowest_mixture_of_other_formulas": [{"formula": "ScIrGe", "space_group": "Pnma", "share_of_atoms": 0.6, "formation_energy_eV_per_atom": -1.035, "structure_is_from": "the Materials Project"}, {"formula": "ScGe", "space_group": "Cmcm", "share_of_atoms": 0.4, "formation_energy_eV_per_atom": -0.895, "structure_is_from": "the Materials Project"}], "energy_above_that_mixture_meV_per_atom": 25}, "structure": {"cell": {"a": 9.974, "b": 4.133, "c": 9.781, "beta": 115.97}, "sites": [["Sc", "4i", 0.0056, 0, 0.3279], ["Sc", "4i", 0.1855, 0, 0.1189], ["Ir", "4i", 0.275, 0, 0.6681], ["Ge", "4i", 0.357, 0, 0.4475], ["Ge", "4i", 0.4705, 0, 0.113]], "relaxed_in": "r²SCAN", "before_relaxation": {"source": "a calculated one, made by putting other elements into a structure from the Materials Project or the Crystallography Open Database and relaxing it with the learned potential PET-OMat", "space_group": "C2/m", "cell": {"a": 10.014, "b": 4.16, "c": 9.857, "beta": 115.97}, "sites": [["Sc", "4i", 0.0044, 0, 0.3268], ["Sc", "4i", 0.1842, 0, 0.1188], ["Ir", "4i", 0.2762, 0, 0.6693], ["Ge", "4i", 0.3559, 0, 0.4486], ["Ge", "4i", 0.468, 0, 0.1121]]}}, "notes_on_the_results": {"notes": ["Another structure of this formula, one from OQMD in space group P4/mbm, lies 16 meV per atom below the crystal. That structure has a formation energy of −0.969 eV per atom and 17.3 Å³ per atom, and is listed with 10 atoms in its primitive cell. On its own mesh of k-points, that structure's gap is zero in r²SCAN.", "No lower state came from starting with parallel spins."]}, "run_times": {"relaxation_and_ground_state": ["The learned potential PET-MAD, first guess at the structure, which DFT may not use (10 atoms): 11 s on 4 vCPUs (Intel Xeon).", "r²SCAN single point, 2 runs (10 atoms): 14 s (200 k-points, light settings) and 15 s (64 k-points, spin-polarised) on 4 vCPUs (AMD EPYC).", "r²SCAN single point, 3 runs (10 atoms): from 9 s (200 k-points, spin-polarised, light settings) to 13 s (540 k-points) on 16 vCPUs (AMD EPYC), summing to 32 s.", "r²SCAN relaxation (10 atoms, 240 k-points, 6 steps): 15 s on 16 vCPUs (AMD EPYC).", "r²SCAN single point with band energies (10 atoms, 288 k-points, bands at 346 k-points): 15 s on 16 vCPUs (AMD EPYC).", "r²SCAN single point with density of states (10 atoms, 135 k-points, 1,080-point k-mesh for the density of states): 13 s on 16 vCPUs (AMD EPYC).", "r²SCAN+SOC single point with density of states (10 atoms, 135 k-points, 1,080-point k-mesh for the density of states): 43 s on 16 vCPUs (AMD EPYC).", "Together these used 34 vCPU-minutes."]}}